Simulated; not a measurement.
{"formula": "Sr2MgH6", "space_group": "P-3m1", "property": "large polarons", "method": {"name": "r²SCAN, by Fröhlich's model and Feynman's solution of it, from the band masses, the Born charges and the vibrations at Γ", "program": "dft", "known_error": "In our tests on six simple semiconductors and halides, the electrons' coupling lay within 20% of the value that follows from measurements in five (listed by Devreese, arXiv:cond-mat/0004497) and was half of it in CuCl (whose measured phonon we took from memory), and holes, edges of d or f bands and compounds of Pb, Bi or Po weren't tested."}, "notes": ["Masses are in electron masses, at the polar phonons' energy from each band edge, and α is the Fröhlich coupling. The model leaves out short-range forces, which can trap a carrier whatever its α.", "Here k is in the reciprocal vectors of the cell that is given.", "The remaining notes are on the crystal's structure and ground state.", "The gap in r²SCAN is typically 20 to 30% too narrow, by our tests."], "caution": "Some of these results are doubtful; see the notes after them.", "values": {"electron_frohlich_coupling": null, "electron_polaron_binding_meV": null, "electron_polaron_mass_m_e": null, "hole_frohlich_coupling": null, "hole_polaron_binding_meV": null, "hole_polaron_mass_m_e": null, "mean_longitudinal_polar_phonon_meV": null}, "structure": {"cell": {"a": 5.471, "c": 4.187}, "sites": [["Sr", "2d", "1/3", "2/3", 0.2636], ["Mg", "1a", 0, 0, 0], ["H", "6i", 0.1767, 0.8233, 0.7652]], "relaxed_in": "r²SCAN", "starting_structure": "a calculated one from the Materials Project"}, "ground_state": {"method": "r²SCAN", "program": "dft", "energy_above_hull_meV_per_atom": 5, "magnetic_order": "none"}, "notes_on_the_results": {"notes": ["A vibration at Γ is imaginary, at 216i cm⁻¹, so the crystal would distort. That vibration's kinetic energy is 100% H.", "ε∞ is 4.26. What follows is for the undistorted crystal, and leaves out any vibration that stays imaginary with the long wave's own field. By the others, 1/ε∞ − 1/ε₀, as a mean over directions, is 0.169. The longitudinal polar modes that screen most lie between 74 and 154 meV. Of all this, only ε∞ counts as a value.", "Electrons, at a point near k = (0, 0.48, 0.34): the conductivity mass is 0.43, and α uses ⟨√m⟩² = 0.44. Summed over the polar modes, α is 1.27, and with a mean phonon of 109 meV the length √(ħ/2mω) is 9.0 Å. The polaron is bound by 141 meV, and its mass is 0.55. None of these numbers for the electrons counts as a value, since the crystal would distort, and since in r²SCAN another valley at Γ, or a flat stretch of the band, lies within 0.05 eV of their edge, and the model leaves that out.", "Holes, at K: the conductivity mass is 0.58, and α uses ⟨√m⟩² = 0.83. Summed over the polar modes, α is 1.80, and with a mean phonon of 108 meV the length √(ħ/2mω) is 6.5 Å. The polaron is bound by 199 meV, and its mass is 0.93. With the band's anisotropy, the coupling is taken to add to the polaron's mass as α = 2.40 would in a round band. By direction and band, the masses run from about 0.25 to 2.4 or more, so one mass stands for them only roughly. None of these numbers for the holes counts as a value, since the crystal would distort, and since in r²SCAN another valley at M, or a flat stretch of the band, lies within 0.05 eV of their edge, and the model leaves that out."]}, "run_times": {"this_property": ["r²SCAN DFPT Γ-point phonons, permittivity and Born charges with their ground state (9 atoms, 150 k-points, further k-points of its own for the field's response): 10 s on 16 vCPUs (AMD EPYC).", "r²SCAN single point with band energies, 8 runs (9 atoms, 150 k-points): from 5 s (bands at 1 k-point) to 9 s (bands at 204 k-points) on 4 vCPUs (AMD EPYC), summing to 46 s.", "Together these used 5.7 vCPU-minutes."]}}